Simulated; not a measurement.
{"formula": "Ni3Au2Sn2", "space_group": "R-3m", "property": "plasma frequency and Fermi velocity", "method": {"name": "r²SCAN", "program": "The DFT code and BoltzTraP2 26.3.1", "known_error": "In our tests on 28 metals, its plasma frequencies missed the measured ones by 13% in the median and were mostly too high, most of all in the magnets Fe and FeSn, at 1.7 and 2.6 times the measured."}, "notes": ["BoltzTraP2 interpolated the bands from 213 irreducible k-points. The sums over the Fermi surface are at 300 K, without spin–orbit coupling. The plasma frequency is Drude's, unscreened. All electrons are taken to have one mean free path λ, which isn't calculated. Correlations that make electrons heavier are left out."], "structure": {"cell": {"a": 4.318, "c": 20.423}, "sites": [["Ni", "3a", 0, 0, 0], ["Ni", "6c", 0, 0, 0.2643], ["Au", "6c", 0, 0, 0.1321], ["Sn", "6c", 0, 0, 0.3925]], "relaxed_in": "r²SCAN", "starting_structure": "a calculated one from the Alexandria database"}, "values": {"plasma_frequency_eV": 5.53, "rms_fermi_velocity_1e5_m_per_s": 6.39, "resistivity_times_mean_free_path_1e-16_ohm_m2": 10.7, "lowest_plasma_frequency_eV": 4.55, "highest_plasma_frequency_eV": 5.96, "resistivity_times_mean_free_path_along_best_axis_1e-16_ohm_m2": 9.43, "resistivity_times_mean_free_path_along_worst_axis_1e-16_ohm_m2": 14.5}, "ground_state": {"method": "r²SCAN", "program": "dft", "energy_above_hull_meV_per_atom": 103, "magnetic_order": "none"}, "notes_on_the_results": {"notes": ["The plasma frequency is 5.96 eV in the ab plane and 4.55 along c, with a root mean square of 5.53. On their own k-mesh, these sums have 0.45 states per eV and atom at the Fermi level.", "The resistivity times λ is 9.43 × 10⁻¹⁶ Ω m² in the ab plane and 14.5 along c, with a harmonic mean of 10.7."]}, "run_times": {"this_property": ["r²SCAN single point with band energies, 2 runs (7 atoms, 500 k-points): 13 s (bands at 98 k-points) and 18 s (bands at 213 k-points) on 4 vCPUs (AMD EPYC).", "r²SCAN single point with band energies (7 atoms, 500 k-points, bands at 320 k-points): 8 s on 16 vCPUs (AMD EPYC).", "BoltzTraP2, band interpolation and Boltzmann transport, 2 runs (7 atoms, 5 bands): 7 s (98 irreducible k-points) and 8 s (213 irreducible k-points) on 4 vCPUs (AMD EPYC).", "Together these used 5.2 vCPU-minutes."]}}